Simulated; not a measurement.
{"series": "cyclo[CH(O)CH2CH2CHCHCH2CH2CH]* → cyclo[C(O)CH2CH2CHCHCH2CH2CH]* + H*, on the clean faces of conductors", "what_changes": "the face", "about": "These values are gathered from the members' own records, and the series may have further members that aren't given here. A pair of members is compared in the methods that have both. The methods disagree on it if two put it in opposite orders, each by more than any stated margin, and it's otherwise too close to tell if one is within that margin. Signs are counted likewise. A percentage is null where the mean size is within the margin. Agreement between methods doesn't show that they're right.", "quantities": [{"quantity": "the reaction's energy, in eV", "methods_and_checks": ["Plane-wave PAW DFT. rev-vdW-DF2 made the structures and vibrations, from starts that learned potentials proposed, and r²SCAN+rVV10, optB88-vdW and RPBE are single points on those structures. optB88-vdW is close kin to rev-vdW-DF2, so their agreement shows little, and RPBE has no dispersion, so it binds large fragments too weakly. A star marks what is adsorbed. Each fragment is alone in its cell on a clean face, where a film that grows is crowded and rough. Energies are electronic, with no zero-point energy unless they say so. Against 9 binding energies of H, O and small molecules on Ru, Rh and Ir, derived from measurements, the mean absolute error was 0.33 eV (29% of the mean size) in rev-vdW-DF2, 0.49 (43%) in r²SCAN+rVV10, 0.33 (29%) in optB88-vdW and 0.29 (25%) in RPBE. In rev-vdW-DF2, all of them were too strong. RPBE's error is mostly that of NH₃ and two alkanes, which it binds too weakly or not at all. In rev-vdW-DF2, 7 differences between them of over 0.2 eV (0.61 on average) were 25% off, and 100% had the right sign. So rev-vdW-DF2 missed our pass mark (0.2 eV and 25%, with differences under 50% off and 85% right in sign). Trends between faces are barely tested. No measured case had a halogen, a precursor or a large ligand, or was on Mo or a compound."], "members": [{"member": "Cu(111)", "rev-vdW-DF2": -0.28, "r²SCAN+rVV10": -0.4, "optB88-vdW": -0.25, "RPBE": 0.03}, {"member": "Pt(111)", "rev-vdW-DF2": -0.88, "r²SCAN+rVV10": -1.0, "optB88-vdW": -0.83, "RPBE": -0.94}], "agreement": {"margin": 0.05, "all methods but RPBE": {"on_each_member's_sign": {"agree": 2, "disagree": 0}, "on_each_pair's_order": {"agree": 1, "disagree": 0}}, "all methods": {"on_each_member's_sign": {"agree": 1, "disagree": 0, "too_close_to_tell": 1}, "on_each_pair's_order": {"agree": 1, "disagree": 0}}, "r²SCAN+rVV10 against rev-vdW-DF2": {"on_each_member's_sign": {"agree": 2, "disagree": 0}, "on_each_pair's_order": {"agree": 1, "disagree": 0}, "mean_difference": -0.12, "mean_absolute_difference_as_percent_of_the_mean_size": 20.7, "mean_absolute_difference_in_changes_between_members_as_percent_of_their_mean_size": 0.0}, "optB88-vdW against rev-vdW-DF2": {"on_each_member's_sign": {"agree": 2, "disagree": 0}, "on_each_pair's_order": {"agree": 1, "disagree": 0}, "mean_difference": 0.04, "mean_absolute_difference_as_percent_of_the_mean_size": 6.9, "mean_absolute_difference_in_changes_between_members_as_percent_of_their_mean_size": 3.3}, "RPBE against rev-vdW-DF2": {"on_each_member's_sign": {"agree": 1, "disagree": 0, "too_close_to_tell": 1}, "on_each_pair's_order": {"agree": 1, "disagree": 0}, "mean_difference": 0.125, "mean_absolute_difference_as_percent_of_the_mean_size": 31.9, "mean_absolute_difference_in_changes_between_members_as_percent_of_their_mean_size": 61.7}}}, {"quantity": "the barrier, as the rise from the reactants to the highest of them, the top and the products, in eV", "methods_and_checks": ["Plane-wave PAW DFT. rev-vdW-DF2 made the structures and vibrations, from starts that learned potentials proposed, and r²SCAN+rVV10, optB88-vdW and RPBE are single points on those structures. optB88-vdW is close kin to rev-vdW-DF2, so their agreement shows little, and RPBE has no dispersion, so it binds large fragments too weakly. A star marks what is adsorbed. Each fragment is alone in its cell on a clean face, where a film that grows is crowded and rough. Energies are electronic, with no zero-point energy unless they say so. Against 15 barriers of small molecules on Ru, Rh, Ir and NiAl, derived from measurements (three are those of functionals that match molecular beams, one of them RPBE), the mean absolute error was 0.41 eV (46% of the mean size) in rev-vdW-DF2, 0.50 (55%) in r²SCAN+rVV10, 0.35 (39%) in optB88-vdW and 0.16 (18%) in RPBE. On average rev-vdW-DF2 put the 7 from the gas 0.56 eV (77%) too low, the 5 splittings on the surface 0.29 eV (31%) too low and the 3 recombinations 0.28 eV (22%) too high. In rev-vdW-DF2, 29 differences between them of over 0.2 eV (0.87 on average) were 58% off, and 86% had the right sign. So rev-vdW-DF2 missed our pass mark (0.2 eV and 25%, with differences under 50% off and 85% right in sign). RPBE met it. Trends between faces are barely tested. No measured case had a halogen, a precursor or a large ligand, or was on Mo or a silicide."], "members": [{"member": "Cu(111)", "rev-vdW-DF2": 0.7, "r²SCAN+rVV10": 0.58, "optB88-vdW": 0.79, "RPBE": 1.13}, {"member": "Pt(111)", "note": "On the lowest proposed path DFT found no saddle, and its start relaxed straight to the products. ", "r²SCAN+rVV10": 0.25, "optB88-vdW": 0.29, "RPBE": 0.24}]}]}